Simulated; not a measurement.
{"formula": "ZrIrBi", "space_group": "F-43m", "property": "refractive index and optical absorption", "method": {"name": "r²SCAN with spin–orbit coupling, by independent particles, with the shift that would give HSE06's gap without the coupling, and without excitons, local fields or phonons", "program": "dft", "known_error": "In our tests it missed 15 measured gaps of compounds of Tl, Pb or Bi by 0.4 eV on average, mostly too low, and eight refractive indices were 4% too high."}, "notes": ["Each transition is smeared by 0.1 eV, which limits how well an onset is placed.", "The onsets share the error of HSE06's gap. In our tests on nine compounds of Pd, Pt or Ir without moments, none an oxide, fluoride or chloride, HSE06 missed the measured gap by 0.3 eV on average, either way.", "The remaining notes are on the crystal's structure and ground state.", "The ground state's two gaps alone don't show whether spin–orbit coupling has inverted the bands.", "Without spin–orbit coupling, the gap in r²SCAN of a compound of Pb, Bi or Po can be far wider than the real one, as it is in PbTe and Bi₂Te₃.", "With spin–orbit coupling a gap in r²SCAN is usually too narrow, unless the bands are inverted, so it needn't be nearer the real one than the gap without."], "caution": "Some of these results are doubtful; see the notes after them.", "values": {"refractive_index_at_long_wavelengths": 4.08, "electronic_permittivity": 16.7, "refractive_index_at_589_nm": 4.82, "abbe_number": null, "onset_of_direct_absorption_at_1_per_μm_eV": 0.87, "onset_above_band_gap_eV": 0.09, "onset_of_direct_absorption_at_10_per_μm_eV": 2.02, "direct_absorption_at_589_nm_per_μm": 11, "efficiency_of_an_ideal_solar_cell_0.5_μm_thick_by_direct_absorption_percent": 23.5}, "structure": {"cell": {"a": 6.443}, "sites": [["Zr", "4a", 0, 0, 0], ["Ir", "4c", 0.25, 0.25, 0.25], ["Bi", "4b", 0.5, 0.5, 0.5]], "relaxed_in": "r²SCAN", "starting_structure": "a calculated one, made by putting other elements into a structure from the Materials Project or the Crystallography Open Database and relaxing it with the learned potential PET-OMat"}, "ground_state": {"method": "r²SCAN", "program": "dft", "energy_above_hull_meV_per_atom": 0, "magnetic_order": "none"}, "notes_on_the_results": {"notes": ["Every transition is moved up by 0.36 eV, which without the coupling would make the least direct gap 0.91 eV, as in HSE06. The coupling narrows r²SCAN's least direct gap by 0.14 eV, to 0.42 eV, which the shift makes 0.78 eV. It narrows r²SCAN's band gap by 0.14 eV, and the same change turns the 0.91 eV in HSE06 into 0.78 eV.", "Up to 8 eV, the mean ε₂, smoothed, has peaks of 28 at 3.4 eV and 16 at 6.0 eV.", "Light of 589 nm lies above the direct gap, so the index there is the real part of a complex one, which we haven't tested and which can change fast with the wavelength. The index rises by 0.7003 from 656 to 486 nm, for an Abbe number of 5.5, which doesn't count, since the crystal absorbs at or near those wavelengths.", "Sunlight (AM1.5G) offers 56.0 mA/cm² above the band gap of 0.78 eV, of which a film 500 nm thick on a mirror, with no reflection at its front, absorbs 51.7. With only the radiative loss of a perfect absorber with that gap, a film's efficiency would be 23.5%.", "Without the coupling, by the same functional and shift, absorption would reach 1 per μm at 0.98 eV, which is 0.07 eV above its band gap of 0.91 eV; at 589 nm the absorption would be 11 per μm and the index 4.78; a film's efficiency would be 28.0%."]}, "run_times": {"this_property": ["r²SCAN single point (3 atoms, 5×5×5 k-mesh): 4 s on 4 vCPUs (AMD EPYC).", "HSE06 single point (3 atoms, 6×6×6 k-mesh): 4 s on 16 vCPUs (AMD EPYC 9R45).", "r²SCAN+SOC single point with band energies (3 atoms, 6×6×6 k-mesh, with a search for the band edges over many further k-points): 8 s on 4 vCPUs (AMD EPYC).", "r²SCAN+SOC ground state and band symmetries (3 atoms, 6×6×6 k-mesh): 4 s on 16 vCPUs (AMD EPYC).", "r²SCAN+SOC single point with independent-particle optics (3 atoms, 432 k-points, 54,000-point k-mesh for the optics, 48 empty bands): 4.7 min on 16 vCPUs (AMD EPYC).", "r²SCAN single point with independent-particle optics (3 atoms, 432 k-points, 54,000-point k-mesh for the optics, 24 empty bands): 45 s on 16 vCPUs (AMD EPYC).", "r²SCAN single point with independent-particle optics (3 atoms, 8×8×8 k-mesh, 24 empty bands): 13 s on 4 vCPUs (AMD EPYC).", "Together these used 90 vCPU-minutes."]}}